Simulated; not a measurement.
{"formula": "CoIr5", "space_group": "P-62m", "property": "relaxed structure and formation energy", "method": {"name": "r²SCAN", "program": "dft", "known_error": "On magnetic metals in our tests, it missed measured formation enthalpies by 0.08 eV per atom and volumes by 2% on average. Its competing phases and elements may have used any of our builds. Put on one zero, their energies agreed within 0.13 meV per atom in nine of ten, but about one magnetic run in fifty ended in another state."}, "notes": ["A learned potential took the relaxation's first steps, and DFT finished it. No distortion of lower symmetry was looked for, except any that an order of spins or orbitals brings, so the crystal may be unstable against one.", "The values with spin–orbit coupling rest on a further run, with no atom moved and the spins started along c. All the others leave it out.", "The hull is built from a list of measured and predicted phases of these elements, in the same method. Most of those were relaxed by a learned potential and then loosely by DFT, which in a few left the potential's cell as it was.", "In our tests the cohesive energies of 22 transition metals missed by 0.4 eV per atom on average, and a compound carries its elements' errors in proportion.", "The states at the Fermi level are averaged over about 0.1 eV.", "A label such as Ir1 counts that element's sites, in the structure's order.", "The formation energy is relative to ferromagnetic fcc Co (lower in r²SCAN than its usual form) and fcc Ir.", "r²SCAN puts the magnetic metals Cr, Fe and Co too low in energy beside many of their compounds, so one that has been made can seem unstable, most of all where that element is among its competing phases. In our tests, the formation energies of CoSb, Co₂P, Zr₂Co, HfCo₂, FeGe, FeSi and Cr₃Si lay about 0.1 to 0.2 eV per atom above measured ones, but those of Pt's alloys with Cr or Fe (CrPt₃, FePt, FePt₃ and Fe₃Pt) lay about as far below.", "A non-collinear magnetic order, of which none was calculated, may be lower.", "r²SCAN can give a metal moments that are too large, or that the real one lacks, and can choose the wrong order."], "structure": {"cell": {"a": 4.688, "c": 4.347}, "sites": [["Co", "1a", 0, 0, 0], ["Ir", "2c", "1/3", "2/3", 0], ["Ir", "3g", 0.329, 0, 0.5]], "relaxed_in": "r²SCAN", "before_relaxation": {"source": "a calculated one from the Alexandria database", "space_group": "P-62m", "cell": {"a": 4.716, "c": 4.378}, "sites": [["Co", "1a", 0, 0, 0], ["Ir", "2c", "1/3", "2/3", 0], ["Ir", "3g", 0.3273, 0, 0.5]]}}, "values": {"formation_energy_eV_per_atom": 0.066, "energy_above_hull_meV_per_atom": 66, "cohesive_energy_eV_per_atom": 6.66, "band_gap_eV": 0.0, "states_at_fermi_level_per_eV_per_atom": 0.84, "unenhanced_sommerfeld_coefficient_mJ_per_K2_per_mol_of_atoms": 1.98, "density_g_per_cm3": 20.48, "volume_Å3_per_atom": 13.79, "magnetic_order": "antiferromagnetic", "kind_of_order_is_decided_in_this_method": true, "net_moment_μB_per_formula_unit": 0.0, "formation_energy_with_spin_orbit_eV_per_atom": 0.062, "band_gap_with_spin_orbit_eV": 0.0, "states_at_fermi_level_with_spin_orbit_per_eV_per_atom": 0.89, "dimensions_of_bonding": 3, "is_polar": false, "nearest_neighbours_Å": {"Co–Ir": 2.67, "Ir–Ir": 2.67}, "neighbours": {"Co": "12 Ir (6 at 2.67 and 6 at 2.71 Å) [anticuboctahedron]", "Ir1": "9 Ir (6 at 2.68 and 3 at 2.71 Å) and 3 Co at 2.71 Å [anticuboctahedron]", "Ir2": "2 Co at 2.67 Å and 10 Ir (2 at 2.67, 4 at 2.68 and 4 at 2.72 Å) [anticuboctahedron]"}, "lowest_mixture_of_other_formulas": [{"formula": "Ir", "share_of_atoms": 0.833}, {"formula": "Co", "share_of_atoms": 0.167}], "energy_above_that_mixture_meV_per_atom": 66}, "notes_on_the_results": {"notes": ["Another structure of this formula, one from Alexandria in space group Cmmm, lies 51 meV per atom below the crystal. That structure has a formation energy of 0.015 eV per atom and 13.8 Å³ per atom, and is listed with 6 atoms in its primitive cell. On its own mesh of k-points, that structure's gap is zero in r²SCAN."]}, "run_times": {"relaxation_and_ground_state": ["The learned potential PET-OMat, first guess at the structure, which DFT may not use (6 atoms): 10 s on 4 vCPUs (AMD EPYC).", "r²SCAN single point, 8 runs: from 9 s (6 atoms, 8×8×8 k-mesh, light settings) to 42 s (12 atoms, 256 k-points, spin-polarised, light settings) on 4 vCPUs (AMD EPYC), summing to 3.4 min.", "r²SCAN single point (12 atoms, 540 k-points, spin-polarised): 32 s on 16 vCPUs (AMD EPYC).", "r²SCAN relaxation, 4 runs (spin-polarised): from 13 s (6 atoms, 576 k-points, 6 steps) to 44 s (12 atoms, 540 k-points, 3 steps) on 16 vCPUs (AMD EPYC), summing to 1.7 min.", "r²SCAN single point with band energies (12 atoms, 540 k-points, bands at 228 k-points, spin-polarised): 62 s on 16 vCPUs (Intel Xeon).", "r²SCAN single point with density of states (12 atoms, 144 k-points, 1,152-point k-mesh for the density of states, spin-polarised): 36 s on 16 vCPUs (AMD EPYC).", "r²SCAN+SOC single point with density of states (12 atoms, 144 k-points, 1,152-point k-mesh for the density of states): 73 s on 16 vCPUs (AMD EPYC).", "Together these used 96 vCPU-minutes."]}}